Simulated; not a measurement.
{"formula": "LiNb6Cl19", "space_group": "Pmma", "property": "point defect", "of": {"defect": "interstitial H"}, "method": {"name": "HSE06 supercell at one k-point, with the atoms held where r²SCAN+rVV10 left them after a search in PBEsol, and corrected for its size", "program": "VASP 6.6.1, with our DFT code for the band gap and the permittivities, and pydefect 0.10.1 for the correction"}, "notes": ["Charges from +1 to −1 were calculated, in a supercell of 104 atoms whose images lie 9.3 Å apart. There, at one mean-value k-point, away from Γ, VASP relaxed twelve defect structures with PBEsol, and then, with r²SCAN+rVV10, the best at each charge that the defect held. A relaxation stops, often at its first step in the second functional, once it is predicted to gain under 4 meV more in the first or 8 meV in the second, and that gain is counted. One that runs out of steps may have up to 50 meV left. The size correction (after Kumagai and Oba) uses a static permittivity of 4.1 to 7.5 by axis.", "Only its likeliest places were calculated, so a lower one may have been missed. Only the nearest neighbours are listed, so longer bonds may be left out."], "caution": "The crystal's structure or ground state is in some doubt; see the notes after the results.", "structure": {"cell": {"a": 28.051, "b": 6.772, "c": 6.411}, "sites": [["Li", "2a", 0, 0, 0], ["Nb", "4j", 0.1893, 0.5, 0.2832], ["Nb", "8l", 0.1057, 0.2879, 0.1561], ["Cl", "2f", 0.25, 0.5, 0.5806], ["Cl", "4i", 0.0557, 0, 0.3099], ["Cl", "4i", 0.1534, 0, 0.0119], ["Cl", "4j", 0.0505, 0.5, 0.3373], ["Cl", "4j", 0.1547, 0.5, 0.9345], ["Cl", "4k", 0.25, 0.2619, 0.1356], ["Cl", "8l", 0.0552, 0.2539, 0.8573], ["Cl", "8l", 0.1507, 0.2456, 0.4795]], "relaxed_in": "r²SCAN+rVV10", "starting_structure": "a measured one from the Crystallography Open Database"}, "values": {"host_band_gap_eV": 1.68, "stable_charges": [1, 0], "transition_levels": [{"charges": "+1/0", "above_valence_band_eV": 0.9, "below_conduction_band_eV": 0.78}]}, "ground_state": {"method": "r²SCAN+rVV10", "program": "our DFT code", "energy_above_hull_meV_per_atom": 0, "magnetic_order": "none"}, "notes_on_the_results": {"notes": ["VASP then ran HSE06 on three of the defect's structures and on the perfect cell, with the atoms held. Those are the states that were stable in r²SCAN or might become so, and the hybrid hasn't tested any other charge. The valence-band top is the perfect cell's highest level, moved by r²SCAN's step from its k-point to the true top, and the gap of 1.7 eV is HSE06's by our DFT code.", "As the Fermi level rises through the gap, the defect's charge goes from +1 to 0. (+1/0) lies 0.90 eV above the valence-band top and 0.78 eV below the conduction-band bottom. No negative state was found to be stable in the gap (though the crossing (0/−1) lies only 0.13 eV inside the conduction band).", "Counting from the valence-band top, the study from r²SCAN+rVV10's energies, in the same gap, has (+1/0) at 0.85 eV; (0/−1) at 1.53 eV.", "At a charge of +1, it has 2 Cl at 1.50 to 1.61 Å. At a charge of 0, with one unpaired electron and 84% of the atoms' spin on three Nb, it has 2 Cl at 1.53 to 1.56 Å.", "The remaining notes are on the crystal's structure and ground state.", "At its size, the gap in r²SCAN+rVV10 is typically 20 to 40% too narrow, by our tests, and can be under half the real one."], "on_the_method": {"known_error": "This sort of defect wasn't checked systematically, but donors' levels deeper than 0.1 eV were 0.3 eV from measured ones on average, and anion vacancies' 0.5 eV."}}, "run_times": {"this_property": ["Our DFT code, r²SCAN single point, 2 runs (52 atoms): 12 s (12 k-points) and 36 s (32 k-points) on 16 vCPUs (AMD EPYC).", "Our DFT code, r²SCAN single point with band energies, 4 runs (52 atoms): from 22 s (25 k-points, bands at 4 k-points) to 43 s (24 k-points, bands at 62 k-points) on 16 vCPUs, summing to 2.3 min.", "Our DFT code, HSE06 single point with band energies (52 atoms, 9 k-points, bands at 2 k-points): 10 min on 32 vCPUs (Intel Xeon).", "Our DFT code, r²SCAN DFPT Γ-point phonons, permittivity and Born charges with their ground state (52 atoms, 24 k-points, further k-points of its own for the field's response): 15 min on 16 vCPUs (Intel Xeon).", "pydefect, finite-size charge corrections, 14 runs: 2 to 4 s each on 4 vCPUs (AMD EPYC), summing to 44 s.", "Its runs, timed or not, include those on the perfect crystal, and the semilocal search for the defect's structures."]}}